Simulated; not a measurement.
{"material": "amorphous Zr₀.₆Mg₀.₄O₁.₃₇N₀.₁₅ on InGaAs₂", "family": "amorphous insulators on silicon, germanium and other cubic channels", "design": {"channel": "InGaAs2", "host": "Zr", "guest": "Mg", "share": 0.4, "nitrogen": 0.1}, "what": "one periodic stack of amorphous Zr₀.₆Mg₀.₄O₁.₃₇N₀.₁₅ and InGaAs₂(001), with two interfaces", "formula": "Ga24In24Mg24Zr36As40N10O93", "method": "A stack is periodic, with two abrupt interfaces on InGaAs₂(001), and has no native oxide, interlayer, hydrogen or fixed charge. Both of the channel's faces end in Ga and In. The insulator has just enough extra anions to take the electrons of the faces' cut bonds. The channel is an unstrained, ordered cell of eight atoms, and not a random alloy. The insulator was melted and quenched between the faces by the learned potential PET-MAD, with every mass set to 25 u, under restraints that keep the channel whole, its back bonds free of anions, the anions apart and the film unpolarised. Then r²SCAN relaxed it for up to about eight steps at one k-point, with the channel's inner planes held, and lined up the two sides by the potentials at their atoms. The insulator's edges are medians over 6 cells of the glass alone, which PET-MAD quenched and r²SCAN relaxed. They are from PBE0 with 1/ε∞ of exact exchange, in one snapshot of PET-MAD's zero-point and 300 K vibrations. The channel's edges are HSE06's at r²SCAN's lattice, with the valence edge raised as spin–orbit coupling raises r²SCAN's. The code is our DFT code, but for the channel's lattice and spin–orbit shift and the glass's ε∞, which are VASP's.", "check_against_measurements": {"summary": "This method failed its check, against internal photoemission from one group on 12 channels and photoemission from seven groups on silicon. Between channels, a change in the insulator's conduction edge over the channel's valence edge was 0.68 eV off (root mean square), where 0.5 was allowed and predicting no change gives 0.70. A change of insulator was 0.69 eV off for electrons, against 0.64, and 0.87 for holes, against 0.92. Without silica, both were about twice as far off as predicting no change. Against internal photoemission, the conduction edges of insulators other than silica lay 0.5 eV too low on silicon, on average, and 0.5 eV too high on germanium. Barriers for holes were 0.7 eV too high on average, and Al₂O₃'s and HfO₂'s on silicon 0.9 to 2.3 eV too high. Nine of the alloy channels weren't compared, SiGe among them. The channel's gap, which the barrier for electrons subtracts, is unchecked, as are the density, the permittivity and the bonds.", "properties": {}}, "caveats": ["The potential feels no long-range field, and it sets where the ions near the interface end up, and so the interface's dipole. Melting eight pairs again in r²SCAN moved their mean barriers by up to 0.7 eV, and the standard errors leave that out.", "A stack has a gap if r²SCAN gives it over 0.3 eV at its one k-point. The others are averaged in, and the mean is unsound if they are the majority.", "By our own rule, a cell is partly crystallised if its cations' strongest Bragg peak is over half a perfect crystal's. Glassy ones have 0.15 to 0.4 of it, and some lie between.", "The hybrid's gaps of these glasses can miss those of real films by about 2 eV either way. Silica's is 9.9 eV against a measured 8.9 (Afanas'ev and Stesmans, 2000)."], "this_stack": {"electron_barrier_ev": 2.386, "hole_barrier_ev": 2.222, "r2scan_gap_at_one_k_point_ev": 1.445}, "mean_of_all_stacks": {"electron_barrier_ev": 2.414, "hole_barrier_ev": 2.2, "percent_with_a_gap": 100.0}, "partly_crystallised": false, "strongest_bragg_peak_of_the_cations": 0.214, "mean_atom_of_the_channel_faces": {"bonds_to_insulator_anions": 2.0, "bonds_to_insulator_cations": 0.375, "bonds_along_the_face": 0.0, "share_with_under_four_bonds": 0.125}, "largest_force_left_ev_angstrom": 0.089, "quench_ps": 14.1, "structure_from_learned_potential": {"lattice_angstrom": [[11.782, 0.0, 0.0], [0.0, 11.782, 0.0], [0.0, 0.0, 32.569]], "sites_fractional": [["Ga", 0.0411, 0.0195, 0.4457], ["In", 0.2355, 0.2506, 0.4478], ["Ga", 0.0406, 0.5603, 0.471], ["In", 0.2518, 0.772, 0.4533], ["Ga", 0.4762, 0.9753, 0.445], ["In", 0.7432, 0.2367, 0.4497], ["Ga", 0.5095, 0.5658, 0.4495], ["In", 0.7467, 0.7649, 0.4528], ["As", 0.106, 0.3932, 0.4111], ["As", 0.3889, 0.135, 0.4074], ["As", 0.1267, 0.8804, 0.4009], ["As", 0.3755, 0.6426, 0.4033], ["As", 0.6116, 0.3838, 0.4121], ["As", 0.8937, 0.1274, 0.407], ["As", 0.6132, 0.8744, 0.4032], ["As", 0.9018, 0.6392, 0.4159], ["Ga", 0.0053, 0.2611, 0.3624], ["In", 0.2605, 0.0108, 0.3596], ["Ga", 0.0025, 0.752, 0.3621], ["In", 0.2469, 0.4963, 0.3622], ["Ga", 0.5068, 0.2561, 0.3622], ["In", 0.7532, 0.0037, 0.3613], ["Ga", 0.5012, 0.7526, 0.3585], ["In", 0.76, 0.5053, 0.3668], ["As", 0.1151, 0.125, 0.3165], ["As", 0.385, 0.375, 0.3165], ["As", 0.1151, 0.625, 0.3165], ["As", 0.385, 0.875, 0.3165], ["As", 0.6151, 0.125, 0.3165], ["As", 0.885, 0.375, 0.3165], ["As", 0.6151, 0.625, 0.3165], ["As", 0.885, 0.875, 0.3165], ["Ga", 0.0, 0.0, 0.2713], ["In", 0.25, 0.25, 0.2713], ["Ga", 0.0, 0.5, 0.2713], ["In", 0.25, 0.75, 0.2713], ["Ga", 0.5, 0.0, 0.2713], ["In", 0.75, 0.25, 0.2713], ["Ga", 0.5, 0.5, 0.2713], ["In", 0.75, 0.75, 0.2713], ["As", 0.1151, 0.375, 0.2261], ["As", 0.385, 0.125, 0.2261], ["As", 0.1151, 0.875, 0.2261], ["As", 0.385, 0.625, 0.2261], ["As", 0.6151, 0.375, 0.2261], ["As", 0.885, 0.125, 0.2261], ["As", 0.6151, 0.875, 0.2261], ["As", 0.885, 0.625, 0.2261], ["Ga", 0.0, 0.25, 0.1809], ["In", 0.25, 0.0, 0.1809], ["Ga", 0.0, 0.75, 0.1809], ["In", 0.25, 0.5, 0.1809], ["Ga", 0.5, 0.25, 0.1809], ["In", 0.75, 0.0, 0.1809], ["Ga", 0.5, 0.75, 0.1809], ["In", 0.75, 0.5, 0.1809], ["As", 0.1151, 0.125, 0.1357], ["As", 0.385, 0.375, 0.1357], ["As", 0.1151, 0.625, 0.1357], ["As", 0.385, 0.875, 0.1357], ["As", 0.6151, 0.125, 0.1357], ["As", 0.885, 0.375, 0.1357], ["As", 0.6151, 0.625, 0.1357], ["As", 0.885, 0.875, 0.1357], ["Ga", 0.0044, 0.0014, 0.0905], ["In", 0.2526, 0.2447, 0.0886], ["Ga", 0.9995, 0.5033, 0.0906], ["In", 0.2502, 0.7492, 0.0888], ["Ga", 0.505, 0.9929, 0.0902], ["In", 0.7536, 0.2449, 0.0898], ["Ga", 0.5011, 0.5011, 0.0901], ["In", 0.7535, 0.7443, 0.0888], ["As", 0.1339, 0.3991, 0.0463], ["As", 0.3737, 0.0914, 0.0437], ["As", 0.1127, 0.875, 0.0435], ["As", 0.3888, 0.6262, 0.0425], ["As", 0.6141, 0.3698, 0.0468], ["As", 0.898, 0.1268, 0.0429], ["As", 0.6295, 0.8792, 0.0415], ["As", 0.8778, 0.6093, 0.0418], ["Ga", 0.0053, 0.2849, 0.0077], ["In", 0.2568, 0.9504, 0.9869], ["Ga", 0.9863, 0.7513, 0.0021], ["In", 0.2762, 0.4991, 0.989], ["Ga", 0.4833, 0.2394, 0.0122], ["In", 0.7909, 0.9807, 0.9954], ["Ga", 0.5333, 0.7279, 0.0014], ["In", 0.7534, 0.469, 0.9937], ["O", 0.7379, 0.473, 0.9269], ["O", 0.345, 0.2859, 0.9033], ["O", 0.381, 0.8681, 0.6575], ["N", 0.497, 0.7538, 0.739], ["O", 0.6494, 0.3613, 0.6078], ["O", 0.3008, 0.9621, 0.8711], ["Zr", 0.5069, 0.6901, 0.8106], ["O", 0.2066, 0.7686, 0.6942], ["O", 0.7506, 0.6944, 0.9121], ["O", 0.073, 0.8129, 0.5771], ["O", 0.7507, 0.1734, 0.5083], ["Mg", 0.2472, 0.2391, 0.9512], ["Mg", 0.6093, 0.5241, 0.6124], ["O", 0.9581, 0.4279, 0.8876], ["O", 0.2895, 0.7249, 0.5631], ["Mg", 0.615, 0.1399, 0.8136], ["Zr", 0.3408, 0.4443, 0.8747], ["Mg", 0.1188, 0.0611, 0.5282], ["Zr", 0.5458, 0.3799, 0.6977], ["Mg", 0.3681, 0.7195, 0.69], ["Zr", 0.6151, 0.637, 0.725], ["O", 0.9403, 0.8103, 0.7759], ["Mg", 0.0393, 0.4272, 0.8352], ["Zr", 0.6024, 0.6131, 0.9211], ["O", 0.7734, 0.4552, 0.5346], ["Zr", 0.0098, 0.9269, 0.6251], ["O", 0.5375, 0.0315, 0.4936], ["Mg", 0.8362, 0.0686, 0.8813], ["O", 0.6446, 0.6241, 0.4681], ["Zr", 0.1788, 0.6952, 0.9227], ["Mg", 0.4104, 0.9638, 0.527], ["O", 0.8843, 0.8407, 0.9733], ["Zr", 0.9447, 0.2861, 0.9202], ["O", 0.8774, 0.9039, 0.8654], ["O", 0.0791, 0.8666, 0.91], ["O", 0.3632, 0.3296, 0.9851], ["O", 0.6022, 0.0504, 0.7582], ["Mg", 0.7796, 0.3264, 0.6452], ["O", 0.989, 0.1242, 0.8989], ["O", 0.385, 0.5723, 0.8214], ["Zr", 0.6649, 0.0281, 0.535], ["N", 0.9892, 0.2742, 0.8185], ["O", 0.2641, 0.5317, 0.7543], ["O", 0.6015, 0.6529, 0.5633], ["O", 0.3165, 0.9625, 0.7448], ["O", 0.1858, 0.9795, 0.6287], ["O", 0.0156, 0.5976, 0.605], ["Zr", 0.0085, 0.7933, 0.8573], ["Zr", 0.2406, 0.8703, 0.8171], ["O", 0.3721, 0.8866, 0.475], ["O", 0.9116, 0.2539, 0.7245], ["N", 0.8743, 0.8123, 0.6388], ["O", 0.2263, 0.4808, 0.5731], ["Mg", 0.6886, 0.4617, 0.7918], ["Zr", 0.3908, 0.4263, 0.7764], ["O", 0.3902, 0.3206, 0.7243], ["O", 0.6304, 0.8009, 0.6389], ["N", 0.4322, 0.8436, 0.8187], ["O", 0.0863, 0.2704, 0.9573], ["Zr", 0.6716, 0.3472, 0.8765], ["O", 0.0281, 0.5639, 0.7978], ["O", 0.239, 0.28, 0.6434], ["O", 0.9782, 0.0857, 0.7709], ["O", 0.7472, 0.0043, 0.9315], ["O", 0.307, 0.5663, 0.665], ["O", 0.8709, 0.6774, 0.8375], ["O", 0.8213, 0.0079, 0.7094], ["O", 0.7858, 0.236, 0.8985], ["O", 0.274, 0.3442, 0.5002], ["Mg", 0.4345, 0.6511, 0.5546], ["O", 0.6267, 0.1478, 0.5749], ["Zr", 0.9122, 0.6302, 0.6514], ["Mg", 0.8107, 0.8486, 0.919], ["O", 0.5206, 0.7648, 0.9454], ["Zr", 0.2306, 0.9361, 0.6895], ["Mg", 0.9762, 0.1708, 0.5925], ["O", 0.5263, 0.4495, 0.9006], ["O", 0.4918, 0.0025, 0.9033], ["O", 0.5668, 0.2009, 0.8737], ["O", 0.783, 0.9046, 0.4913], ["O", 0.2143, 0.1565, 0.8571], ["O", 0.421, 0.0956, 0.6258], ["Zr", 0.7239, 0.7531, 0.5878], ["Zr", 0.3207, 0.4397, 0.6258], ["O", 0.6999, 0.2961, 0.8103], ["O", 0.8562, 0.2763, 0.5933], ["O", 0.4479, 0.0819, 0.8136], ["O", 0.6711, 0.2659, 0.6907], ["Mg", 0.4716, 0.3309, 0.9386], ["O", 0.4449, 0.503, 0.5858], ["O", 0.1826, 0.7591, 0.773], ["O", 0.1205, 0.4015, 0.7041], ["Mg", 0.0601, 0.78, 0.7304], ["O", 0.1248, 0.208, 0.5653], ["Zr", 0.9528, 0.4389, 0.7188], ["Zr", 0.4099, 0.3987, 0.5329], ["Zr", 0.7241, 0.3029, 0.555], ["O", 0.7921, 0.087, 0.82], ["N", 0.0942, 0.9635, 0.8295], ["N", 0.0351, 0.5069, 0.5242], ["Mg", 0.5202, 0.2372, 0.6097], ["N", 0.9956, 0.6157, 0.71], ["Mg", 0.6133, 0.1031, 0.9242], ["Zr", 0.9763, 0.0893, 0.7068], ["O", 0.7304, 0.4915, 0.8494], ["O", 0.1574, 0.1135, 0.7022], ["O", 0.5598, 0.2126, 0.9633], ["N", 0.1956, 0.7349, 0.8538], ["O", 0.1987, 0.459, 0.8416], ["Mg", 0.6785, 0.1062, 0.7095], ["O", 0.8815, 0.3391, 0.9762], ["O", 0.415, 0.3429, 0.8273], ["O", 0.1332, 0.1245, 0.4719], ["Zr", 0.39, 0.1265, 0.8672], ["Zr", 0.4288, 0.8486, 0.8963], ["Mg", 0.6373, 0.5356, 0.5191], ["Zr", 0.131, 0.0214, 0.8937], ["Zr", 0.4711, 0.9427, 0.7679], ["Zr", 0.8544, 0.5728, 0.8874], ["O", 0.1475, 0.6747, 0.4906], ["Mg", 0.2324, 0.8701, 0.5837], ["O", 0.7668, 0.9205, 0.5694], ["O", 0.4473, 0.5531, 0.5027], ["O", 0.0054, 0.6593, 0.8987], ["N", 0.5465, 0.4794, 0.7537], ["O", 0.2332, 0.0751, 0.9426], ["O", 0.8312, 0.4788, 0.7607], ["O", 0.2996, 0.8234, 0.9396], ["O", 0.271, 0.0155, 0.5537], ["Zr", 0.8571, 0.2238, 0.7881], ["Zr", 0.1354, 0.6333, 0.558], ["O", 0.9818, 0.0145, 0.5689], ["Zr", 0.9127, 0.8785, 0.5331], ["O", 0.4545, 0.3513, 0.6481], ["O", 0.2085, 0.2509, 0.7706], ["Zr", 0.7545, 0.8668, 0.6795], ["O", 0.0481, 0.9219, 0.6933], ["O", 0.5296, 0.7035, 0.8722], ["Zr", 0.1935, 0.6097, 0.8051], ["Mg", 0.1757, 0.5711, 0.7042], ["O", 0.5682, 0.3622, 0.5222], ["Zr", 0.5114, 0.9468, 0.6297], ["O", 0.7744, 0.6, 0.6123], ["O", 0.7676, 0.7197, 0.7126], ["O", 0.6304, 1.0, 0.668], ["O", 0.6135, 0.5972, 0.9826], ["Zr", 0.2257, 0.2698, 0.7099], ["Mg", 0.8906, 0.5501, 0.5587], ["Mg", 0.9088, 0.9619, 0.8043], ["O", 0.6791, 0.6483, 0.7862], ["O", 0.3748, 0.271, 0.5753], ["O", 0.8568, 0.7177, 0.5441], ["O", 0.0293, 0.9386, 0.4939], ["Mg", 0.1391, 0.3675, 0.5389], ["O", 0.8706, 0.4542, 0.6671], ["O", 0.5295, 0.923, 0.5678], ["Zr", 0.87, 0.6546, 0.7766], ["N", 0.2815, 0.5449, 0.9253], ["Zr", 0.1136, 0.1579, 0.8072], ["Zr", 0.2703, 0.1527, 0.6001], ["O", 0.5904, 0.5363, 0.6734], ["O", 0.1057, 0.6817, 0.9763], ["O", 0.9649, 0.0897, 0.6445]]}, "structure_after_r2scan": {"lattice_angstrom": [[11.782, 0.0, 0.0], [0.0, 11.782, 0.0], [0.0, 0.0, 32.569]], "sites_fractional": [["Ga", 0.0281, 0.0184, 0.4463], ["In", 0.2262, 0.2454, 0.4487], ["Ga", 0.0332, 0.5568, 0.4727], ["In", 0.2429, 0.7675, 0.4541], ["Ga", 0.4681, 0.9716, 0.4459], ["In", 0.7303, 0.2332, 0.4524], ["Ga", 0.5032, 0.5597, 0.45], ["In", 0.737, 0.7615, 0.4542], ["As", 0.0994, 0.3909, 0.4113], ["As", 0.3833, 0.1331, 0.4082], ["As", 0.1186, 0.8794, 0.4023], ["As", 0.3704, 0.6412, 0.4041], ["As", 0.6047, 0.3819, 0.4126], ["As", 0.8843, 0.1301, 0.4081], ["As", 0.6069, 0.8723, 0.4038], ["As", 0.8965, 0.6393, 0.4169], ["Ga", 0.0019, 0.258, 0.3626], ["In", 0.2561, 0.0064, 0.3605], ["Ga", 0.9992, 0.7498, 0.3624], ["In", 0.244, 0.4933, 0.3629], ["Ga", 0.5024, 0.2531, 0.3623], ["In", 0.7502, 0.001, 0.3621], ["Ga", 0.4973, 0.7492, 0.359], ["In", 0.7575, 0.5034, 0.3678], ["As", 0.1151, 0.125, 0.3165], ["As", 0.385, 0.375, 0.3165], ["As", 0.1151, 0.625, 0.3165], ["As", 0.385, 0.875, 0.3165], ["As", 0.6151, 0.125, 0.3165], ["As", 0.885, 0.375, 0.3165], ["As", 0.6151, 0.625, 0.3165], ["As", 0.885, 0.875, 0.3165], ["Ga", 0.0, 0.0, 0.2713], ["In", 0.25, 0.25, 0.2713], ["Ga", 0.0, 0.5, 0.2713], ["In", 0.25, 0.75, 0.2713], ["Ga", 0.5, 0.0, 0.2713], ["In", 0.75, 0.25, 0.2713], ["Ga", 0.5, 0.5, 0.2713], ["In", 0.75, 0.75, 0.2713], ["As", 0.1151, 0.375, 0.2261], ["As", 0.385, 0.125, 0.2261], ["As", 0.1151, 0.875, 0.2261], ["As", 0.385, 0.625, 0.2261], ["As", 0.6151, 0.375, 0.2261], ["As", 0.885, 0.125, 0.2261], ["As", 0.6151, 0.875, 0.2261], ["As", 0.885, 0.625, 0.2261], ["Ga", 0.0, 0.25, 0.1809], ["In", 0.25, 0.0, 0.1809], ["Ga", 0.0, 0.75, 0.1809], ["In", 0.25, 0.5, 0.1809], ["Ga", 0.5, 0.25, 0.1809], ["In", 0.75, 0.0, 0.1809], ["Ga", 0.5, 0.75, 0.1809], ["In", 0.75, 0.5, 0.1809], ["As", 0.1151, 0.125, 0.1357], ["As", 0.385, 0.375, 0.1357], ["As", 0.1151, 0.625, 0.1357], ["As", 0.385, 0.875, 0.1357], ["As", 0.6151, 0.125, 0.1357], ["As", 0.885, 0.375, 0.1357], ["As", 0.6151, 0.625, 0.1357], ["As", 0.885, 0.875, 0.1357], ["Ga", 0.0039, 0.0011, 0.0903], ["In", 0.2512, 0.2451, 0.0887], ["Ga", 0.9992, 0.5033, 0.0905], ["In", 0.2505, 0.748, 0.0887], ["Ga", 0.5028, 0.9938, 0.0899], ["In", 0.7535, 0.2446, 0.0897], ["Ga", 0.5012, 0.5006, 0.0901], ["In", 0.7514, 0.7458, 0.0883], ["As", 0.1335, 0.3987, 0.0466], ["As", 0.3661, 0.088, 0.0445], ["As", 0.1104, 0.8721, 0.0445], ["As", 0.3871, 0.6224, 0.043], ["As", 0.6111, 0.3673, 0.0474], ["As", 0.8966, 0.1253, 0.0431], ["As", 0.6243, 0.8788, 0.041], ["As", 0.8738, 0.6058, 0.0427], ["Ga", 0.0028, 0.2841, 0.0087], ["In", 0.252, 0.9423, 0.9865], ["Ga", 0.9829, 0.7479, 0.0037], ["In", 0.2782, 0.4922, 0.9894], ["Ga", 0.4788, 0.2356, 0.0143], ["In", 0.7876, 0.9787, 0.9962], ["Ga", 0.5309, 0.7231, 0.0014], ["In", 0.7495, 0.4645, 0.9941], ["O", 0.7323, 0.4655, 0.9279], ["O", 0.3353, 0.2774, 0.905], ["O", 0.3765, 0.8633, 0.663], ["N", 0.4908, 0.7477, 0.7409], ["O", 0.6365, 0.3525, 0.6101], ["O", 0.2942, 0.9552, 0.8714], ["Zr", 0.5023, 0.6774, 0.812], ["O", 0.1989, 0.7583, 0.6973], ["O", 0.7477, 0.6859, 0.9148], ["O", 0.0603, 0.8054, 0.5769], ["O", 0.7421, 0.1659, 0.5106], ["Mg", 0.2413, 0.2315, 0.953], ["Mg", 0.5981, 0.5161, 0.6135], ["O", 0.9515, 0.4211, 0.8886], ["O", 0.278, 0.7153, 0.5651], ["Mg", 0.6097, 0.1274, 0.8135], ["Zr", 0.334, 0.4356, 0.8766], ["Mg", 0.1055, 0.0565, 0.5287], ["Zr", 0.5332, 0.3722, 0.6991], ["Mg", 0.3595, 0.7093, 0.6919], ["Zr", 0.6064, 0.6295, 0.7256], ["O", 0.9286, 0.8012, 0.7769], ["Mg", 0.033, 0.4185, 0.836], ["Zr", 0.5975, 0.6042, 0.9219], ["O", 0.7612, 0.4467, 0.5371], ["Zr", 0.0019, 0.9187, 0.6262], ["O", 0.5265, 0.0293, 0.4946], ["Mg", 0.8314, 0.062, 0.8827], ["O", 0.6362, 0.6205, 0.4699], ["Zr", 0.1719, 0.6882, 0.9233], ["Mg", 0.3988, 0.9612, 0.5273], ["O", 0.8794, 0.8375, 0.9759], ["Zr", 0.9393, 0.2796, 0.9213], ["O", 0.8723, 0.8958, 0.8665], ["O", 0.0716, 0.8598, 0.9106], ["O", 0.362, 0.3237, 0.9858], ["O", 0.5962, 0.0354, 0.759], ["Mg", 0.7665, 0.3177, 0.6474], ["O", 0.9839, 0.1169, 0.9014], ["O", 0.3796, 0.5616, 0.8242], ["Zr", 0.6533, 0.0196, 0.5361], ["N", 0.9812, 0.2635, 0.8204], ["O", 0.2586, 0.5281, 0.7564], ["O", 0.5892, 0.6435, 0.5649], ["O", 0.3038, 0.9461, 0.7501], ["O", 0.1778, 0.9647, 0.6301], ["O", 0.0032, 0.5915, 0.6073], ["Zr", 0.0023, 0.7854, 0.8568], ["Zr", 0.2344, 0.8653, 0.8168], ["O", 0.3635, 0.8826, 0.4756], ["O", 0.9035, 0.2434, 0.7254], ["N", 0.866, 0.8045, 0.6401], ["O", 0.2104, 0.4732, 0.5757], ["Mg", 0.6814, 0.4518, 0.7928], ["Zr", 0.3799, 0.4152, 0.7785], ["O", 0.3813, 0.3105, 0.7265], ["O", 0.6198, 0.7943, 0.6396], ["N", 0.4279, 0.8323, 0.8204], ["O", 0.0819, 0.2664, 0.9589], ["Zr", 0.6655, 0.3391, 0.8777], ["O", 0.0217, 0.5615, 0.8027], ["O", 0.2256, 0.2707, 0.6445], ["O", 0.9679, 0.0773, 0.7724], ["O", 0.7432, 0.9968, 0.9328], ["O", 0.2976, 0.5554, 0.6667], ["O", 0.8598, 0.6725, 0.8387], ["O", 0.8126, 0.9985, 0.7105], ["O", 0.781, 0.2297, 0.9003], ["O", 0.2632, 0.336, 0.502], ["Mg", 0.4226, 0.6411, 0.5549], ["O", 0.6153, 0.1392, 0.5768], ["Zr", 0.8984, 0.6222, 0.6539], ["Mg", 0.8082, 0.8404, 0.9208], ["O", 0.5135, 0.7554, 0.9456], ["Zr", 0.223, 0.9254, 0.6918], ["Mg", 0.9647, 0.1631, 0.5941], ["O", 0.5201, 0.44, 0.9028], ["O", 0.4851, 0.9923, 0.9041], ["O", 0.5558, 0.1975, 0.879], ["O", 0.7668, 0.9, 0.4941], ["O", 0.2072, 0.1488, 0.857], ["O", 0.4075, 0.0872, 0.6277], ["Zr", 0.7123, 0.7448, 0.5884], ["Zr", 0.3085, 0.4305, 0.6267], ["O", 0.6917, 0.2867, 0.8127], ["O", 0.8434, 0.2669, 0.5961], ["O", 0.446, 0.0721, 0.8153], ["O", 0.6588, 0.2585, 0.6934], ["Mg", 0.4698, 0.3109, 0.9375], ["O", 0.432, 0.4921, 0.5861], ["O", 0.1651, 0.7512, 0.7763], ["O", 0.1121, 0.3921, 0.7066], ["Mg", 0.0495, 0.7705, 0.7319], ["O", 0.1126, 0.2008, 0.5668], ["Zr", 0.9437, 0.4273, 0.7195], ["Zr", 0.4015, 0.3882, 0.5335], ["Zr", 0.7127, 0.2934, 0.5573], ["O", 0.7834, 0.079, 0.8217], ["N", 0.0865, 0.9556, 0.8303], ["N", 0.0229, 0.5008, 0.5256], ["Mg", 0.5079, 0.2279, 0.6115], ["N", 0.985, 0.605, 0.7127], ["Mg", 0.6054, 0.091, 0.9264], ["Zr", 0.968, 0.0774, 0.7082], ["O", 0.7196, 0.4864, 0.8508], ["O", 0.1519, 0.1012, 0.7053], ["O", 0.556, 0.199, 0.967], ["N", 0.1955, 0.7295, 0.8559], ["O", 0.1928, 0.4493, 0.8429], ["Mg", 0.669, 0.0971, 0.7104], ["O", 0.878, 0.3363, 0.9778], ["O", 0.4068, 0.3314, 0.8292], ["O", 0.1211, 0.1219, 0.4731], ["Zr", 0.3835, 0.1192, 0.8674], ["Zr", 0.4215, 0.8398, 0.8959], ["Mg", 0.627, 0.5277, 0.5198], ["Zr", 0.1246, 0.0135, 0.8941], ["Zr", 0.4653, 0.9265, 0.7682], ["Zr", 0.8477, 0.5658, 0.8877], ["O", 0.1414, 0.6669, 0.4918], ["Mg", 0.219, 0.8629, 0.5821], ["O", 0.7546, 0.913, 0.5716], ["O", 0.441, 0.5429, 0.5034], ["O", 0.9997, 0.653, 0.8988], ["N", 0.5362, 0.4714, 0.7557], ["O", 0.2262, 0.0679, 0.9435], ["O", 0.8307, 0.4623, 0.765], ["O", 0.2935, 0.8165, 0.9405], ["O", 0.2577, 0.0091, 0.5541], ["Zr", 0.8496, 0.2166, 0.7893], ["Zr", 0.123, 0.6248, 0.5599], ["O", 0.9709, 0.0068, 0.5707], ["Zr", 0.9008, 0.8731, 0.5348], ["O", 0.4409, 0.3415, 0.6497], ["O", 0.2001, 0.2468, 0.7719], ["Zr", 0.7443, 0.8595, 0.6798], ["O", 0.0397, 0.9114, 0.6949], ["O", 0.5279, 0.6941, 0.8729], ["Zr", 0.1888, 0.603, 0.8079], ["Mg", 0.1668, 0.5621, 0.7064], ["O", 0.559, 0.3494, 0.5233], ["Zr", 0.5013, 0.94, 0.6308], ["O", 0.7625, 0.5927, 0.6139], ["O", 0.7585, 0.7089, 0.7115], ["O", 0.6222, 0.9956, 0.6676], ["O", 0.6117, 0.5931, 0.984], ["Zr", 0.2177, 0.26, 0.7109], ["Mg", 0.878, 0.5436, 0.5603], ["Mg", 0.897, 0.953, 0.8049], ["O", 0.6742, 0.6366, 0.7858], ["O", 0.363, 0.2627, 0.5768], ["O", 0.8439, 0.711, 0.5451], ["O", 0.0124, 0.9361, 0.4942], ["Mg", 0.1273, 0.3604, 0.54], ["O", 0.8566, 0.4461, 0.669], ["O", 0.5158, 0.9168, 0.5685], ["Zr", 0.863, 0.6436, 0.7782], ["N", 0.2748, 0.5384, 0.9266], ["Zr", 0.1063, 0.149, 0.8075], ["Zr", 0.2581, 0.1451, 0.601], ["O", 0.5754, 0.5291, 0.6747], ["O", 0.0999, 0.6778, 0.9774], ["O", 0.9603, 0.0816, 0.6462]]}, "definitions": "The barrier for holes is the channel's valence edge less the insulator's, and that for electrons is the insulator's conduction edge less the channel's. By our own rule, the glass's valence edge passes over one filled level for every 20 anions, which in oxides usually puts it 0.2 to 0.7 eV under the highest, and with nitrogen can put it further. Its conduction edge passes over up to as many empty levels that are spread over fewer than ten atoms.", "run_times": ["r²SCAN and HSE06 on the channel's crystal in our DFT code (8 atoms): 279 s on 16 vCPUs (AMD EPYC).", "melt, quench and vibrations of the glass with PET-MAD, 6 runs (109 atoms): 969 to 1,098 s each on 4 vCPUs (Intel Xeon).", "r²SCAN relaxation of the glass in our DFT code, 6 runs (109 atoms): 241 to 505 s each on 16 vCPUs (AMD EPYC, Intel Xeon).", "levels of the glass in our DFT code, once with HSE06 and twice with dielectric-dependent PBE0, 6 runs (109 atoms): 255 to 467 s each on 16 vCPUs (AMD EPYC, Intel Xeon).", "melt and quench of the insulator on the channel with PET-MAD, 10 runs (251 atoms): 549 to 1,297 s each on 16 vCPUs (AMD EPYC, Intel Xeon).", "r²SCAN relaxation of the stack in our DFT code, 10 runs (251 atoms): 328 to 954 s each on 16 vCPUs (AMD EPYC, Intel Xeon)."]}